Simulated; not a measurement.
{"formula": "V(SH)S", "space_group": "P2_1/m", "property": "orbital make-up of the electronic states", "method": {"name": "r²SCAN+rVV10, with Löwdin's projections of the states", "program": "our DFT code", "known_error": "In our tests on 61 crystals, our DFT code and VASP agreed within 0.05 eV on a centre and 1 point on a share nine times in ten, but another choice of orbitals often changes a share by 10 to 60% of itself, and typically moves a centre by 0.1 eV, or by 0.3 for an early metal's d and 0.7 for a metal's p."}, "notes": ["Our DFT code projects the states on free atoms' orbitals, made orthogonal by Löwdin's method, and our own script averages over energy, so counts and shares are approximate.", "A shell's centre is the mean energy of the middle 80% of its filled states, over all its element's atoms, and its marks are the means around their 10% and 90% points. Its count includes its share of the bonds, so a formally empty shell has one too.", "Energies are from the valence-band top, and states are counted down to −12 eV, or −17 for V 3d and S 3p. A shell may have gaps between its marks, so its centre is a mean and needn't be a level. Weight in a distant band can pull a mark far out, and the centre too.", "The shares of the highest filled and the lowest empty state are means over any states that are degenerate with them. Those within 0.3 eV can differ, since a flatter band nearby can outweigh that state.", "The rest of the states lies in shells that aren't named, such as most elements' outer s, or in no orbital, as between the atoms. Most metals' empty p shells aren't projected on, so their neighbours' counts and shares take in part of that weight.", "The remaining notes are on the crystal's structure and ground state.", "Without a U, the gap in r²SCAN+rVV10 of a compound with moments on an open d shell can be several times too narrow.", "r²SCAN+rVV10 can choose the wrong magnetic order, or give one to a crystal that really has none."], "structure": {"cell": {"a": 5.965, "b": 3.564, "c": 6.568, "beta": 106.8}, "sites": [["V", "2e", 0.2061, 0.25, 0.005], ["H", "2e", 0.7241, 0.25, 0.3976], ["S", "2e", 0.6429, 0.25, 0.1808], ["S", "2e", 0.8408, 0.25, 0.765]], "relaxed_in": "r²SCAN+rVV10", "starting_structure": "a calculated one from the Alexandria database"}, "values": {"filled_shells": {"V 3d": {"electrons_per_atom": 3.7, "centre_eV": -2.04, "lower_mark_eV": -5.7, "upper_mark_eV": -0.3}, "H 1s": {"electrons_per_atom": 0.5, "centre_eV": -6.31, "lower_mark_eV": -7.5, "upper_mark_eV": -3.4}, "S 3p": {"electrons_per_atom": 4.6, "centre_eV": -3.6, "lower_mark_eV": -6.4, "upper_mark_eV": -1.9}}, "shares_within_0.3_eV_of_the_valence_band_top_percent": {"V 3d": 80, "S 3p": 17, "H 1s": 1, "the rest": 2}, "shares_within_0.3_eV_of_the_conduction_band_bottom_percent": {"V 3d": 73, "S 3p": 20, "H 1s": 2, "the rest": 5}, "shares_of_the_highest_filled_state_percent": {"V 3d": 77, "S 3p": 21, "the rest": 1}, "shares_of_the_lowest_empty_state_percent": {"V 3d": 79, "S 3p": 21}}, "ground_state": {"method": "r²SCAN+rVV10", "program": "our DFT code", "energy_above_hull_meV_per_atom": 19, "magnetic_order": "antiferromagnetic", "kind_of_order_is_decided_in_this_method": false}, "run_times": {"this_property": ["Our DFT code, r²SCAN+rVV10 single point with density of states (16 atoms, 120 k-points, 800-point k-mesh for the density of states, spin-polarised): 49 s on 16 vCPUs (Intel Xeon)."]}}